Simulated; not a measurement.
{"material": "amorphous Si₄₆Al₃₁Mg₂₃ oxide", "nominal_atomic_percent": {"Al": 11.85, "Mg": 8.8, "O": 61.76, "Si": 17.59}, "how_its_cells_were_made": "The learned potential PET-MAD-S 1.6 cooled 6 melts of about 102 atoms (starting temperature 3800 to 4300 K) at 83 to 95 K/ps, with its pressure corrected to DFT's, to 45% of their starting temperature, and then to 300 K in a few ps. VASP, in r²SCAN+rVV10 without spin, then relaxed each glass's atoms and volume at 0 K. Springs kept the hot anions from pairing. So fast a quench leaves more disorder than a real glass has, and the composition may really crystallise or unmix.", "cell": "Number 1 of 6. One cell's values scatter about the glass's.", "atoms_in_the_cell": {"Al": 12, "Mg": 9, "O": 63, "Si": 18}, "structure": {"method": "A learned potential's quench, last relaxed in r²SCAN+rVV10 by our DFT code.", "cubic_cell_side_angstrom": 10.864, "positions_angstrom": {"Al": [[1.3, 10.5, 1.13], [9.65, 8.87, 2.28], [6.91, 3.97, 8.42], [8.58, 2.31, 10.16], [4.33, 1.75, 5.99], [10.75, 5.89, 8.4], [7.5, 10.04, 0.98], [2.0, 6.59, 4.19], [0.45, 9.47, 7.91], [0.5, 9.57, 4.25], [0.11, 7.09, 6.13], [4.37, 2.95, 3.59]], "Mg": [[5.87, 0.89, 9.83], [0.18, 2.11, 4.45], [8.51, 5.51, 6.1], [0.34, 5.68, 1.26], [4.88, 6.28, 9.4], [0.59, 2.68, 10.15], [3.55, 2.94, 0.29], [5.25, 7.96, 6.18], [3.68, 9.16, 8.62]], "O": [[5.41, 3.91, 7.59], [3.68, 4.75, 10.29], [10.39, 2.62, 6.15], [3.09, 1.67, 7.15], [3.63, 7.16, 4.13], [10.06, 9.96, 8.98], [4.23, 0.16, 9.03], [5.23, 1.94, 0.56], [6.39, 8.28, 4.73], [1.68, 6.55, 10.78], [0.46, 9.56, 2.41], [9.83, 2.3, 8.81], [0.98, 4.69, 9.19], [0.81, 7.84, 4.59], [0.18, 0.58, 0.15], [4.53, 3.5, 5.29], [6.81, 5.62, 9.19], [5.38, 8.03, 2.33], [5.95, 2.64, 3.09], [2.38, 1.93, 9.73], [9.3, 4.76, 2.1], [9.27, 9.51, 0.65], [6.73, 5.17, 5.58], [2.95, 6.14, 8.4], [7.87, 9.96, 6.08], [7.5, 6.46, 3.16], [10.35, 5.57, 6.75], [7.02, 2.6, 9.44], [6.36, 9.63, 10.56], [6.84, 0.41, 1.95], [5.73, 0.77, 6.26], [2.84, 7.86, 1.84], [1.78, 9.28, 10.82], [6.93, 10.53, 8.34], [9.78, 2.27, 2.97], [8.15, 1.52, 6.93], [2.49, 0.6, 1.98], [7.92, 8.01, 9.24], [4.49, 6.03, 6.39], [9.17, 7.55, 5.84], [3.88, 7.83, 10.18], [1.69, 3.02, 3.74], [0.52, 7.62, 7.85], [1.51, 5.51, 2.91], [1.87, 6.08, 5.91], [3.33, 8.22, 6.86], [3.6, 3.78, 2.26], [8.39, 4.0, 7.46], [1.37, 3.85, 1.01], [3.61, 9.71, 3.59], [10.62, 9.65, 6.22], [5.58, 8.27, 8.21], [3.81, 1.36, 4.26], [9.89, 7.12, 1.97], [7.77, 8.83, 2.34], [1.92, 10.4, 8.22], [9.55, 9.47, 4.04], [7.68, 2.79, 1.22], [9.82, 3.09, 0.3], [9.51, 5.97, 9.61], [7.72, 6.41, 0.58], [1.44, 0.18, 4.43], [8.41, 0.6, 10.51]], "Si": [[3.04, 6.65, 6.87], [9.8, 10.6, 10.39], [2.85, 0.9, 8.55], [9.19, 3.12, 1.8], [9.31, 2.61, 7.28], [2.6, 7.94, 0.25], [2.33, 5.39, 9.73], [8.03, 6.51, 9.85], [2.82, 0.28, 3.53], [8.54, 6.19, 1.96], [6.7, 9.07, 9.07], [3.93, 8.24, 2.98], [7.14, 0.32, 6.84], [6.36, 1.92, 1.74], [1.98, 3.96, 2.52], [5.37, 4.64, 6.15], [6.73, 7.93, 3.24], [9.14, 9.15, 5.6]]}}, "density": {"method": "The volume that VASP's r²SCAN+rVV10 gave after the learned potential's quench.", "known_error": "It was 4% from the measured density (root mean square) in 45 oxide glasses and dense films.", "g_per_cm3": 2.66}, "thermal_conductivity": {"method": "Calculated by the harmonic theory of Allen and Feldman, in r²SCAN+rVV10 without spin, by our plane-wave PAW DFT code. That relaxed the cell's atoms again at its volume, to 0.003 eV/Å, and found its force constants by perturbation theory, at 500 eV and Γ. They were interpolated to 4×4×4 wavevectors, with the long-ranged forces of the Born charges. A mode's diffusivity sums its couplings to the others by the heat flux, and we gave that sum's delta function a Gaussian's standard deviation of 1.4 meV, which is four spacings of the lower half of the modes. The modes have Bose–Einstein statistics, and the structure is frozen at every temperature. Anharmonicity, the long free paths of sound waves, any electrons' heat and a film's interfaces are left out.", "known_error": "It usually reads low, and it failed its check on films. For about 55 bulk oxide glasses at room temperature, it gave a median 0.8 of the measured value, and 0.65 to 1.1 for eight in ten. About a quarter of those were measured as diffusivities, which we multiplied by our own heat capacities. For 19 oxide and nitride films the median was 0.8 too, but that range was 0.5 to 1.6, and it predicted the changes between one laboratory's films no better than assuming none. In–Zn and In–Ga–Zn oxides read 0.45 to 0.75, and no oxide of Hf or Zr could be checked. Other temperatures are nearly unchecked, and the cold values can be much lower still, as Si₃N₄'s was at 100 K.", "at_300_k_w_per_m_k": 1.01, "along_x_y_and_z_at_300_k_w_per_m_k": [1.06, 0.948, 1.03], "by_temperature_w_per_m_k": {"100 K": 0.467, "150 K": 0.678, "200 K": 0.828, "250 K": 0.935, "300 K": 1.01, "400 K": 1.12, "500 K": 1.18, "600 K": 1.22}}, "dielectric_response": {"method": "Perturbation theory in r²SCAN+rVV10 by our DFT code, on a shifted 2×2×2 mesh, with the ions' part from the harmonic modes at Γ. One soft mode can dominate that part in a cell.", "known_error": "These weren't themselves checked against measurements. In 356 oxide cells both constants were a median 2% above those of a method in VASP, whose static constant erred by about 25% against measured oxides. That one was 1.6 to 1.8 times too high for five of nine films with much La or Zr, and only 0.4 to 0.6 of the four highest measured constants, those of Nb₂O₅, SrTa₂O₆, LaLuO₃ and a bismuth borate.", "electronic_dielectric_constant": 2.47, "static_dielectric_constant": 6.31, "mean_born_charges_e": {"Al": 2.68, "Mg": 2.08, "O": -1.69, "Si": 3.09}}, "run_times": ["r²SCAN+rVV10 relaxation, perturbation theory with a field and Allen–Feldman sums in our DFT code (102 atoms): 349 s on 16 vCPUs (AMD EPYC)."]}